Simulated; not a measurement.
{"formula": "Li4CrNbW2O12", "space_group": "P1", "property": "magnetic ordering temperature, exchange couplings and magnons", "method": {"name": "r²SCAN+U (U = 1 eV on Cr and 3 eV on W) fit to collinear orders' energies, with a classical Monte Carlo", "program": "The DFT code and UppASD 6.0.2", "known_error": "On oxides and fluorides with a U it was mostly too low, and came within a quarter of the measured ordering temperature for 7 of 9 in our first test but only 1 of 11 in a second, where it gave 0.1 to 2 times the measured one, and it was far too high for a ferromagnetic iodide."}, "notes": ["The couplings are from the energies of collinear orders, with the relaxed crystal held. 14 runs were made, in cells of up to 40 atoms. The k-meshes have 24 to 36 points.", "The Curie–Weiss temperature is much rougher than an ordering temperature, and can have the wrong sign where couplings compete.", "A coupling's neighbours are the number of such pairs that an atom of its first site has, on average.", "With the same couplings, quantum spins S would have mean-field and Curie–Weiss temperatures (S + 1)/S times as large as these classical ones.", "With a U the couplings and magnons may still be too strong. Classical spins order too low, which can hide that in the temperature.", "The values leave out spin–orbit coupling.", "The remaining notes are on the crystal's structure and ground state.", "In our tests on oxides, the gap in r²SCAN with a U missed measured ones by 0.5 eV on average, and was about as often too wide as too narrow.", "r²SCAN+U can choose the wrong magnetic order, or give one to a crystal that really has none."], "caution": "Some of these results are doubtful; see the notes after them.", "structure": {"cell": {"a": 5.072, "b": 5.401, "c": 7.407, "alpha": 94.66, "beta": 90.03, "gamma": 90.26}, "sites": [["Li", "1a", 0, 0, 0], ["Li", "1a", 0.0079, -0.009, 0.4712], ["Li", "1a", 0.4985, 0.5322, 0.994], ["Li", "1a", 0.5053, 0.6504, 0.3998], ["Cr", "1a", 0.0044, 0.5917, 0.1905], ["Nb", "1a", 0.5049, 0.0666, 0.7119], ["W", "1a", 0.5131, 0.1026, 0.2098], ["W", "1a", 0.9963, 0.5601, 0.6902], ["O", "1a", 0.1202, 0.6039, 0.9289], ["O", "1a", 0.1801, 0.2804, 0.6241], ["O", "1a", 0.2072, 0.9051, 0.2481], ["O", "1a", 0.3085, 0.7833, 0.6231], ["O", "1a", 0.3218, 0.4011, 0.2429], ["O", "1a", 0.371, 0.0994, 0.9455], ["O", "1a", 0.6313, 0.0958, 0.4444], ["O", "1a", 0.6848, 0.4164, 0.7546], ["O", "1a", 0.6939, 0.7988, 0.134], ["O", "1a", 0.8011, 0.2832, 0.1267], ["O", "1a", 0.8234, 0.9094, 0.7531], ["O", "1a", 0.8867, 0.6125, 0.4502]], "relaxed_in": "r²SCAN+U (U = 1 eV on Cr and 3 eV on W)", "starting_structure": "a calculated one from the Alexandria database"}, "values": {"neel_temperature_K": 4.1, "mean_field_temperature_K": 10, "curie_weiss_temperature_K": -18, "model_keeps_the_order": true, "magnon_bandwidth_meV": null, "mean_spins_with_what_they_induce_μB": {"Cr": 3.0}, "chief_couplings": [{"pair": "Cr–Cr", "distance_Å": 5.07, "neighbours": 2, "spins": "opposed", "J_meV": -0.76}, {"pair": "Cr–Cr", "distance_Å": 5.4, "neighbours": 2, "spins": "opposed", "J_meV": -0.99}, {"pair": "Cr–Cr", "distance_Å": 7.4, "neighbours": 2, "spins": "parallel", "J_meV": -0.48}, {"pair": "Cr–Cr", "distance_Å": 7.4, "neighbours": 2, "spins": "opposed", "J_meV": -0.06}]}, "ground_state": {"method": "r²SCAN+U", "program": "dft", "energy_above_hull_meV_per_atom": 27, "magnetic_order": "antiferromagnetic"}, "notes_on_the_results": {"notes": ["They are fitted to E = −Σ J e·e over pairs of unit vectors, so a positive J favours parallel spins. There are 6 couplings, out to 9.0 Å, which take in those of longer bonds. Of the couplings, 2 are too small to tell from none, and taken as none. The fit has no separate term for 2 bonds within that reach, the shortest at 7.43 Å, so their couplings are either missing or taken in by others. The fit misses the energies by 0.05 meV per spin, where those energies span 3.7 meV per spin. So large a misfit could hide weak couplings that matter, so the results are rough.", "All of one atom's couplings add up to: Cr +2.67 meV. In such a sum each counts as positive where it favours this order. In the model, parallel spins lie 3.6 meV per spin above this order, with the structure held.", "Cooled in UppASD, the model ends in a spiral or canted state, 0.01 meV per spin below this order. That gain is only 0.6% of the cooled state's energy. In that state the Cr–Cr pairs at 5.40 Å that are opposed in this order have a mean cosine of −0.90, and the Cr–Cr pairs at 7.40 Å that are parallel in this order have a mean cosine of +0.62. That is so near to this order that it counts as the same.", "Since this order isn't stable in the model, it has no magnons."]}, "run_times": {"this_property": ["r²SCAN+U single point, 14 runs (40 atoms, spin-polarised): from 20 s (24 k-points) to 55 s (30 k-points) on 16 vCPUs (Intel Xeon), summing to 9.4 min.", "UppASD, classical Heisenberg Monte Carlo temperature scan with the model's ground state (2 spins and 8 couplings per cell, supercells of some thousands of spins): 37 s on 16 vCPUs (Intel Xeon).", "Together these used 2.7 vCPU-hours."]}}